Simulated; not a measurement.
{"material": "amorphous Al₀.₇Ca₀.₃O₁.₃₅ on 4H-SiC", "family": "amorphous insulators on GaN and silicon carbide", "design": {"channel": "4H-SiC", "host": "Al", "guest": "Ca", "share": 0.3, "nitrogen": 0}, "what": "one periodic stack of amorphous Al₀.₇Ca₀.₃O₁.₃₅ and 4H-SiC(0001), with two interfaces", "formula": "Al34Ca14C120H24O77Si120", "method": "Quenched from the melt with the learned potential PET-MAD, and partly relaxed in r²SCAN with the channel's inner planes held. The barriers use this stack's line-up, HSE06 edges for the channel, and dielectric-dependent PBE0 edges for the vibrating glass. The channel is two mirrored halves, whose backs are capped with hydrogen and face each other across a gap.", "check_against_measurements": {"summary": "Barriers for holes were compared with 18 photoemission values from three groups, mostly of simple oxides on GaN. A change of insulator within one group's values was 0.63 eV off, against 1.03 eV for predicting no change, but among the metal oxides alone it was hardly better than predicting no change. Barriers for electrons failed the same check (1.6 eV off, no better than no change), and oxynitrides, the interface's own dipole and the other properties are unchecked.", "properties": {"barrier for holes": {"bar": "missed, with an error in a change of 0.63 eV, where 0.5 was allowed and predicting no change gives 1.03", "least_change_taken_as_resolved": "0.65 eV"}}, "failed": {"barrier for electrons": "an error in a change of 1.63 eV, against a bar of 0.50 and 1.60 for predicting no change"}}, "known_limit": "Against 12 measured cases on GaN and SiC, ten of this method's conduction edges were within about 0.8 eV, as often high as low. MgO's was about 3 eV too low, and that of an oxide of Al and Ti 1.5 eV too high. So a change in the barrier for electrons between insulators was no better than predicting none.", "caveats": ["By our own rule, a cell is partly crystallised if its cations' strongest Bragg peak is over half a perfect crystal's. Glassy ones have 0.15 to 0.4 of it, and some lie between.", "The hybrid's gaps of these glasses can miss those of real films by about 2 eV either way. Silica's is 9.9 eV against a measured 8.9 (Afanas'ev and Stesmans, 2000), and MgO's barriers on GaN are 2.3 eV for holes and 0.1 for electrons, against a measured 1.2 and 2.8 (Supardan and colleagues, 2019)."], "against_photoemission": "This very pair wasn't compared. In the check's Al₂O₃ on 4H-SiC, the insulator's conduction edge over the channel's valence edge is 0.82 eV below one group's measured value, and the barrier for holes is 0.71 eV above one group's measured value. This design may miss by another amount.", "quench_ps": 13.8, "partly_crystallised": false, "strongest_bragg_peak_of_the_cations": 0.217, "barriers_ev": {"electrons": 1.142, "holes": 2.59}, "r2scan_gap_at_one_k_point_ev": 2.822, "largest_force_left_ev_angstrom": 0.127, "structure_from_learned_potential": {"lattice_angstrom": [[9.228, 5.328, 0.0], [-9.228, 5.328, 0.0], [0.0, 0.0, 46.888]], "sites_fractional": [["Si", 0.0006, 0.4972, 0.5815], ["Si", 0.1648, 0.8271, 0.5833], ["Si", 0.0018, 0.9964, 0.5851], ["Si", 0.1659, 0.3313, 0.5828], ["Si", 0.3317, 0.6637, 0.5844], ["Si", 0.3324, 0.1668, 0.5843], ["Si", 0.4977, 0.4961, 0.5844], ["Si", 0.6674, 0.8316, 0.5866], ["Si", 0.505, 0.0036, 0.5869], ["Si", 0.6676, 0.3314, 0.5834], ["Si", 0.8346, 0.6604, 0.5845], ["Si", 0.833, 0.1662, 0.5857], ["C", 0.1679, 0.6654, 0.5698], ["C", 0.3336, 0.9986, 0.5729], ["C", 0.1659, 0.1643, 0.5709], ["C", 0.3334, 0.4987, 0.5705], ["C", 0.5002, 0.8333, 0.5729], ["C", 0.4992, 0.3307, 0.571], ["C", 0.6671, 0.6638, 0.5724], ["C", 0.8352, 0.9989, 0.5727], ["C", 0.6675, 0.1648, 0.5707], ["C", 0.8334, 0.497, 0.5699], ["C", 0.9992, 0.83, 0.5709], ["C", 0.9994, 0.3297, 0.5706], ["Si", 0.1672, 0.6669, 0.53], ["Si", 0.3339, 1.0, 0.5313], ["Si", 0.1663, 0.1661, 0.5305], ["Si", 0.3336, 0.5002, 0.5305], ["Si", 0.5003, 0.8338, 0.5317], ["Si", 0.4996, 0.3327, 0.5306], ["Si", 0.6667, 0.6663, 0.5314], ["Si", 0.8335, 0.9998, 0.5316], ["Si", 0.6667, 0.1659, 0.5308], ["Si", 0.833, 0.4995, 0.5301], ["Si", 0.9994, 0.8327, 0.5306], ["Si", 0.9994, 0.3321, 0.5304], ["C", 0.1667, 0.5, 0.5175], ["C", 0.3333, 0.8333, 0.5175], ["C", 0.1667, 1.0, 0.5175], ["C", 0.3333, 0.3333, 0.5175], ["C", 0.5, 0.6667, 0.5175], ["C", 0.5, 0.1667, 0.5175], ["C", 0.6667, 0.5, 0.5175], ["C", 0.8333, 0.8333, 0.5175], ["C", 0.6667, 1.0, 0.5175], ["C", 0.8333, 0.3333, 0.5175], ["C", 0.0, 0.6667, 0.5175], ["C", 0.0, 0.1667, 0.5175], ["Si", 0.1667, 0.5, 0.4771], ["Si", 0.3333, 0.8333, 0.4771], ["Si", 0.1667, 1.0, 0.4771], ["Si", 0.3333, 0.3333, 0.4771], ["Si", 0.5, 0.6667, 0.4771], ["Si", 0.5, 0.1667, 0.4771], ["Si", 0.6667, 0.5, 0.4771], ["Si", 0.8333, 0.8333, 0.4771], ["Si", 0.6667, 1.0, 0.4771], ["Si", 0.8333, 0.3333, 0.4771], ["Si", 0.0, 0.6667, 0.4771], ["Si", 0.0, 0.1667, 0.4771], ["C", 0.1667, 0.6667, 0.4636], ["C", 0.3333, 0.0, 0.4636], ["C", 0.1667, 0.1667, 0.4636], ["C", 0.3333, 0.5, 0.4636], ["C", 0.5, 0.8333, 0.4636], ["C", 0.5, 0.3333, 0.4636], ["C", 0.6667, 0.6667, 0.4636], ["C", 0.8333, 0.0, 0.4636], ["C", 0.6667, 0.1667, 0.4636], ["C", 0.8333, 0.5, 0.4636], ["C", 0.0, 0.8333, 0.4636], ["C", 0.0, 0.3333, 0.4636], ["Si", 0.1667, 0.6667, 0.4234], ["Si", 0.3333, 0.0, 0.4234], ["Si", 0.1667, 0.1667, 0.4234], ["Si", 0.3333, 0.5, 0.4234], ["Si", 0.5, 0.8333, 0.4234], ["Si", 0.5, 0.3333, 0.4234], ["Si", 0.6667, 0.6667, 0.4234], ["Si", 0.8333, 0.0, 0.4234], ["Si", 0.6667, 0.1667, 0.4234], ["Si", 0.8333, 0.5, 0.4234], ["Si", 0.0, 0.8333, 0.4234], ["Si", 0.0, 0.3333, 0.4234], ["C", 1.0, 0.5, 0.4101], ["C", 0.1667, 0.8333, 0.4101], ["C", 0.0, 0.0, 0.4101], ["C", 0.1667, 0.3333, 0.4101], ["C", 0.3333, 0.6667, 0.4101], ["C", 0.3333, 0.1667, 0.4101], ["C", 0.5, 0.5, 0.4101], ["C", 0.6667, 0.8333, 0.4101], ["C", 0.5, 1.0, 0.4101], ["C", 0.6667, 0.3333, 0.4101], ["C", 0.8333, 0.6667, 0.4101], ["C", 0.8333, 0.1667, 0.4101], ["Si", 1.0, 0.5, 0.3697], ["Si", 0.1667, 0.8333, 0.3697], ["Si", 0.0, 0.0, 0.3697], ["Si", 0.1667, 0.3333, 0.3697], ["Si", 0.3333, 0.6667, 0.3697], ["Si", 0.3333, 0.1667, 0.3697], ["Si", 0.5, 0.5, 0.3697], ["Si", 0.6667, 0.8333, 0.3697], ["Si", 0.5, 1.0, 0.3697], ["Si", 0.6667, 0.3333, 0.3697], ["Si", 0.8333, 0.6667, 0.3697], ["Si", 0.8333, 0.1667, 0.3697], ["C", 0.1667, 0.6667, 0.3562], ["C", 0.3333, 0.0, 0.3562], ["C", 0.1667, 0.1667, 0.3562], ["C", 0.3333, 0.5, 0.3562], ["C", 0.5, 0.8333, 0.3562], ["C", 0.5, 0.3333, 0.3562], ["C", 0.6667, 0.6667, 0.3562], ["C", 0.8333, 0.0, 0.3562], ["C", 0.6667, 0.1667, 0.3562], ["C", 0.8333, 0.5, 0.3562], ["C", 0.0, 0.8333, 0.3562], ["C", 0.0, 0.3333, 0.3562], ["H", 0.1667, 0.6667, 0.3334], ["H", 0.3333, 0.0, 0.3334], ["H", 0.1667, 0.1667, 0.3334], ["H", 0.3333, 0.5, 0.3334], ["H", 0.5, 0.8333, 0.3334], ["H", 0.5, 0.3333, 0.3334], ["H", 0.6667, 0.6667, 0.3334], ["H", 0.8333, 0.0, 0.3334], ["H", 0.6667, 0.1667, 0.3334], ["H", 0.8333, 0.5, 0.3334], ["H", 0.0, 0.8333, 0.3334], ["H", 0.0, 0.3333, 0.3334], ["Si", 0.004, 0.5032, 0.9992], ["Si", 0.164, 0.8356, 0.0015], ["Si", 0.9998, 0.0043, 0.0011], ["Si", 0.1736, 0.3368, 0.9985], ["Si", 0.3343, 0.6751, 0.9998], ["Si", 0.3345, 0.1698, 0.9998], ["Si", 0.4994, 0.5055, 1.0], ["Si", 0.6668, 0.8364, 0.9996], ["Si", 0.5042, 0.0072, 0.9984], ["Si", 0.6705, 0.342, 0.0008], ["Si", 0.8335, 0.6666, 0.0008], ["Si", 0.8355, 0.172, 0.9989], ["C", 0.1671, 0.6703, 0.014], ["C", 0.3347, 0.0021, 0.0124], ["C", 0.168, 0.1695, 0.0137], ["C", 0.3347, 0.5063, 0.0129], ["C", 0.5016, 0.8396, 0.0129], ["C", 0.5017, 0.3392, 0.0132], ["C", 0.6674, 0.6687, 0.0132], ["C", 0.8326, 0.0044, 0.013], ["C", 0.6689, 0.1728, 0.013], ["C", 0.8374, 0.5036, 0.0137], ["C", 0.998, 0.8355, 0.0141], ["C", 0.0043, 0.336, 0.012], ["Si", 0.1667, 0.667, 0.0539], ["Si", 0.3339, 0.0003, 0.0534], ["Si", 0.1669, 0.1674, 0.0537], ["Si", 0.3334, 0.501, 0.0534], ["Si", 0.5002, 0.8347, 0.0533], ["Si", 0.5002, 0.3345, 0.0536], ["Si", 0.6665, 0.6667, 0.0537], ["Si", 0.8329, 0.001, 0.0535], ["Si", 0.667, 0.1675, 0.0535], ["Si", 0.8342, 0.5005, 0.0539], ["Si", 0.9995, 0.8335, 0.0542], ["Si", 0.0009, 0.3336, 0.053], ["C", 0.1667, 0.5, 0.067], ["C", 0.3333, 0.8333, 0.067], ["C", 0.1667, 1.0, 0.067], ["C", 0.3333, 0.3333, 0.067], ["C", 0.5, 0.6667, 0.067], ["C", 0.5, 0.1667, 0.067], ["C", 0.6667, 0.5, 0.067], ["C", 0.8333, 0.8333, 0.067], ["C", 0.6667, 1.0, 0.067], ["C", 0.8333, 0.3333, 0.067], ["C", 0.0, 0.6667, 0.067], ["C", 0.0, 0.1667, 0.067], ["Si", 0.1667, 0.5, 0.1074], ["Si", 0.3333, 0.8333, 0.1074], ["Si", 0.1667, 1.0, 0.1074], ["Si", 0.3333, 0.3333, 0.1074], ["Si", 0.5, 0.6667, 0.1074], ["Si", 0.5, 0.1667, 0.1074], ["Si", 0.6667, 0.5, 0.1074], ["Si", 0.8333, 0.8333, 0.1074], ["Si", 0.6667, 1.0, 0.1074], ["Si", 0.8333, 0.3333, 0.1074], ["Si", 0.0, 0.6667, 0.1074], ["Si", 0.0, 0.1667, 0.1074], ["C", 0.1667, 0.6667, 0.1209], ["C", 0.3333, 0.0, 0.1209], ["C", 0.1667, 0.1667, 0.1209], ["C", 0.3333, 0.5, 0.1209], ["C", 0.5, 0.8333, 0.1209], ["C", 0.5, 0.3333, 0.1209], ["C", 0.6667, 0.6667, 0.1209], ["C", 0.8333, 0.0, 0.1209], ["C", 0.6667, 0.1667, 0.1209], ["C", 0.8333, 0.5, 0.1209], ["C", 0.0, 0.8333, 0.1209], ["C", 0.0, 0.3333, 0.1209], ["Si", 0.1667, 0.6667, 0.1611], ["Si", 0.3333, 0.0, 0.1611], ["Si", 0.1667, 0.1667, 0.1611], ["Si", 0.3333, 0.5, 0.1611], ["Si", 0.5, 0.8333, 0.1611], ["Si", 0.5, 0.3333, 0.1611], ["Si", 0.6667, 0.6667, 0.1611], ["Si", 0.8333, 0.0, 0.1611], ["Si", 0.6667, 0.1667, 0.1611], ["Si", 0.8333, 0.5, 0.1611], ["Si", 0.0, 0.8333, 0.1611], ["Si", 0.0, 0.3333, 0.1611], ["C", 1.0, 0.5, 0.1744], ["C", 0.1667, 0.8333, 0.1744], ["C", 0.0, 0.0, 0.1744], ["C", 0.1667, 0.3333, 0.1744], ["C", 0.3333, 0.6667, 0.1744], ["C", 0.3333, 0.1667, 0.1744], ["C", 0.5, 0.5, 0.1744], ["C", 0.6667, 0.8333, 0.1744], ["C", 0.5, 1.0, 0.1744], ["C", 0.6667, 0.3333, 0.1744], ["C", 0.8333, 0.6667, 0.1744], ["C", 0.8333, 0.1667, 0.1744], ["Si", 1.0, 0.5, 0.2148], ["Si", 0.1667, 0.8333, 0.2148], ["Si", 0.0, 0.0, 0.2148], ["Si", 0.1667, 0.3333, 0.2148], ["Si", 0.3333, 0.6667, 0.2148], ["Si", 0.3333, 0.1667, 0.2148], ["Si", 0.5, 0.5, 0.2148], ["Si", 0.6667, 0.8333, 0.2148], ["Si", 0.5, 1.0, 0.2148], ["Si", 0.6667, 0.3333, 0.2148], ["Si", 0.8333, 0.6667, 0.2148], ["Si", 0.8333, 0.1667, 0.2148], ["C", 0.1667, 0.6667, 0.2282], ["C", 0.3333, 0.0, 0.2282], ["C", 0.1667, 0.1667, 0.2282], ["C", 0.3333, 0.5, 0.2282], ["C", 0.5, 0.8333, 0.2282], ["C", 0.5, 0.3333, 0.2282], ["C", 0.6667, 0.6667, 0.2282], ["C", 0.8333, 0.0, 0.2282], ["C", 0.6667, 0.1667, 0.2282], ["C", 0.8333, 0.5, 0.2282], ["C", 0.0, 0.8333, 0.2282], ["C", 0.0, 0.3333, 0.2282], ["H", 0.1667, 0.6667, 0.2511], ["H", 0.3333, 0.0, 0.2511], ["H", 0.1667, 0.1667, 0.2511], ["H", 0.3333, 0.5, 0.2511], ["H", 0.5, 0.8333, 0.2511], ["H", 0.5, 0.3333, 0.2511], ["H", 0.6667, 0.6667, 0.2511], ["H", 0.8333, 0.0, 0.2511], ["H", 0.6667, 0.1667, 0.2511], ["H", 0.8333, 0.5, 0.2511], ["H", 0.0, 0.8333, 0.2511], ["H", 0.0, 0.3333, 0.2511], ["O", 0.9967, 0.5025, 0.8315], ["Ca", 0.0971, 0.2093, 0.8168], ["O", 0.2026, 0.9714, 0.6704], ["O", 0.4958, 0.2821, 0.8693], ["O", 0.6568, 0.1812, 0.9127], ["Al", 0.5606, 0.686, 0.9407], ["O", 0.9551, 0.2676, 0.8953], ["Al", 0.9833, 0.8361, 0.9508], ["O", 0.6371, 0.6794, 0.6746], ["O", 0.7657, 0.3208, 0.8654], ["Al", 0.093, 0.5172, 0.7005], ["O", 0.0826, 0.7931, 0.8655], ["O", 0.0198, 0.5175, 0.9646], ["O", 0.68, 0.2474, 0.6716], ["Al", 0.2088, 0.0432, 0.7373], ["Al", 0.9274, 0.7955, 0.7524], ["Al", 0.4744, 0.3301, 0.7433], ["O", 0.828, 0.18, 0.9637], ["O", 0.9701, 0.255, 0.7833], ["Al", 0.8055, 0.3874, 0.8297], ["O", 0.1732, 0.7204, 0.9147], ["O", 0.3973, 0.9446, 0.7855], ["Ca", 0.6555, 0.8542, 0.7564], ["Ca", 0.5506, 0.9544, 0.8322], ["O", 0.3918, 0.1646, 0.771], ["O", 0.3116, 0.165, 0.6203], ["Al", 0.1518, 0.6568, 0.8186], ["Ca", 0.437, 0.1136, 0.6843], ["Al", 0.1651, 0.6737, 0.9502], ["O", 0.6699, 0.8296, 0.6209], ["Al", 0.1782, 0.9888, 0.6348], ["O", 0.1978, 0.3342, 0.964], ["Ca", 0.4565, 0.9216, 0.9157], ["O", 0.7691, 0.7621, 0.7309], ["Al", 0.328, 0.3472, 0.6396], ["O", 0.3129, 0.6468, 0.6192], ["O", 0.2546, 0.2537, 0.9137], ["O", 0.6702, 0.3301, 0.6182], ["Ca", 0.4689, 0.3201, 0.82], ["O", 0.8483, 0.6468, 0.6194], ["O", 0.0864, 0.55, 0.6634], ["O", 0.1611, 0.7096, 0.7087], ["O", 0.3934, 0.3089, 0.6712], ["O", 0.8261, 0.1772, 0.6204], ["O", 0.5535, 0.4564, 0.7717], ["O", 0.3303, 0.4331, 0.8158], ["Ca", 0.4885, 0.7525, 0.6546], ["Al", 0.7008, 0.5083, 0.9372], ["Al", 0.6796, 0.1948, 0.95], ["O", 0.3472, 0.9887, 0.7291], ["Ca", 0.8354, 0.8314, 0.6508], ["O", 0.5832, 0.255, 0.7292], ["Al", 0.6499, 0.3378, 0.8926], ["O", 0.4146, 0.7686, 0.7406], ["Al", 0.7706, 0.8423, 0.8172], ["O", 0.5226, 0.3423, 0.9226], ["O", 0.525, 0.0329, 0.9634], ["O", 0.1388, 0.8192, 0.9658], ["O", 0.9333, 0.9258, 0.8362], ["O", 0.9591, 0.7169, 0.6671], ["O", 0.0505, 0.8949, 0.7203], ["O", 0.7206, 0.4996, 0.6981], ["Al", 0.7333, 0.5703, 0.7842], ["Al", 0.3565, 0.3268, 0.9456], ["O", 0.1049, 0.962, 0.769], ["O", 0.6633, 0.0814, 0.7575], ["Al", 0.2501, 0.9882, 0.7929], ["O", 0.8849, 0.6134, 0.7616], ["O", 0.0219, 0.9891, 0.6204], ["O", 0.3426, 0.1818, 0.9659], ["O", 0.0164, 0.5066, 0.6163], ["Al", 0.373, 0.2056, 0.898], ["O", 0.3159, 0.0198, 0.8995], ["Al", 0.1446, 0.8608, 0.8991], ["O", 0.1871, 0.6188, 0.782], ["Ca", 0.0291, 0.1796, 0.9309], ["O", 0.1361, 0.8126, 0.8109], ["O", 0.4925, 0.5067, 0.9635], ["O", 0.4743, 0.7056, 0.7878], ["Ca", 0.9726, 0.457, 0.7632], ["O", 0.6738, 0.0015, 0.8726], ["O", 0.6764, 0.6451, 0.9219], ["Al", 0.7838, 0.1441, 0.7874], ["O", 0.0088, 0.879, 0.9158], ["O", 0.7379, 0.9761, 0.8029], ["O", 0.3252, 0.689, 0.9649], ["O", 0.2055, 0.4541, 0.7156], ["O", 0.1714, 0.3386, 0.6184], ["Al", 0.0082, 0.6426, 0.6388], ["O", 0.2886, 0.2288, 0.7259], ["Al", 0.6604, 0.6184, 0.7078], ["Al", 0.3499, 0.8315, 0.7137], ["Ca", 0.3357, 0.5015, 0.7601], ["O", 0.4812, 0.4744, 0.6192], ["O", 0.8393, 0.6647, 0.9651], ["O", 0.4793, 0.4885, 0.7211], ["Ca", 0.6891, 0.7901, 0.8842], ["O", 0.919, 0.4084, 0.7154], ["O", 0.8009, 0.4832, 0.91], ["O", 0.6563, 0.8233, 0.9655], ["Al", 0.6823, 0.1885, 0.6363], ["O", 0.7243, 0.4845, 0.8167], ["O", 0.6859, 0.3543, 0.9651], ["Ca", 0.6486, 0.4773, 0.6524], ["O", 0.9937, 0.991, 0.9664], ["O", 0.2295, 0.0782, 0.8238], ["O", 0.2861, 0.4624, 0.6627], ["Al", 0.0906, 0.8153, 0.6921], ["O", 0.7149, 0.2232, 0.8106], ["O", 0.791, 0.7615, 0.7859], ["O", 0.6081, 0.7261, 0.8373], ["O", 0.5027, 0.7477, 0.9126], ["O", 0.1527, 0.8195, 0.6194], ["O", 0.5244, 0.0293, 0.6218], ["Al", 0.7409, 0.3517, 0.7047], ["Al", 0.4272, 0.6231, 0.8224], ["Al", 0.1704, 0.4925, 0.6379], ["O", 0.4477, 0.8957, 0.6832], ["Al", 0.0826, 0.8979, 0.8375], ["O", 0.3253, 0.7065, 0.8339], ["Al", 0.3203, 0.391, 0.6978], ["Al", 0.5017, 0.0908, 0.7554], ["Ca", 0.9997, 0.5145, 0.8854], ["Al", 0.7773, 0.1777, 0.8847], ["Al", 0.3581, 0.7684, 0.7758]]}, "structure_after_r2scan": {"lattice_angstrom": [[9.228, 5.328, 0.0], [-9.228, 5.328, 0.0], [0.0, 0.0, 46.888]], "sites_fractional": [["Si", 0.9995, 0.4963, 0.5815], ["Si", 0.1637, 0.8259, 0.5832], ["Si", 0.0009, 0.9955, 0.5852], ["Si", 0.1649, 0.3303, 0.5829], ["Si", 0.3306, 0.6625, 0.5845], ["Si", 0.3313, 0.1653, 0.5843], ["Si", 0.4967, 0.4948, 0.5845], ["Si", 0.6662, 0.8304, 0.5868], ["Si", 0.5036, 0.0025, 0.5868], ["Si", 0.6668, 0.3305, 0.5835], ["Si", 0.8334, 0.6594, 0.5845], ["Si", 0.8321, 0.1653, 0.5857], ["C", 0.167, 0.6645, 0.5698], ["C", 0.3326, 0.9974, 0.5727], ["C", 0.1651, 0.1636, 0.5709], ["C", 0.3327, 0.4978, 0.5705], ["C", 0.4992, 0.8323, 0.573], ["C", 0.4986, 0.3297, 0.5711], ["C", 0.6659, 0.6628, 0.5724], ["C", 0.8342, 0.998, 0.5729], ["C", 0.6666, 0.1642, 0.5707], ["C", 0.8324, 0.4959, 0.5699], ["C", 0.9984, 0.8292, 0.5708], ["C", 0.9987, 0.3289, 0.5706], ["Si", 0.1671, 0.6668, 0.5301], ["Si", 0.3336, 0.9997, 0.5313], ["Si", 0.1661, 0.166, 0.5307], ["Si", 0.3335, 0.5, 0.5306], ["Si", 0.5001, 0.8335, 0.5318], ["Si", 0.4995, 0.3324, 0.5308], ["Si", 0.6665, 0.666, 0.5315], ["Si", 0.8335, 0.9997, 0.5317], ["Si", 0.6666, 0.1658, 0.5309], ["Si", 0.8329, 0.4992, 0.5302], ["Si", 0.9992, 0.8325, 0.5307], ["Si", 0.9992, 0.3319, 0.5305], ["C", 0.1667, 0.5, 0.5175], ["C", 0.3333, 0.8333, 0.5175], ["C", 0.1667, 1.0, 0.5175], ["C", 0.3333, 0.3333, 0.5175], ["C", 0.5, 0.6667, 0.5175], ["C", 0.5, 0.1667, 0.5175], ["C", 0.6667, 0.5, 0.5175], ["C", 0.8333, 0.8333, 0.5175], ["C", 0.6667, 1.0, 0.5175], ["C", 0.8333, 0.3333, 0.5175], ["C", 0.0, 0.6667, 0.5175], ["C", 0.0, 0.1667, 0.5175], ["Si", 0.1667, 0.5, 0.4771], ["Si", 0.3333, 0.8333, 0.4771], ["Si", 0.1667, 1.0, 0.4771], ["Si", 0.3333, 0.3333, 0.4771], ["Si", 0.5, 0.6667, 0.4771], ["Si", 0.5, 0.1667, 0.4771], ["Si", 0.6667, 0.5, 0.4771], ["Si", 0.8333, 0.8333, 0.4771], ["Si", 0.6667, 1.0, 0.4771], ["Si", 0.8333, 0.3333, 0.4771], ["Si", 0.0, 0.6667, 0.4771], ["Si", 0.0, 0.1667, 0.4771], ["C", 0.1667, 0.6667, 0.4636], ["C", 0.3333, 0.0, 0.4636], ["C", 0.1667, 0.1667, 0.4636], ["C", 0.3333, 0.5, 0.4636], ["C", 0.5, 0.8333, 0.4636], ["C", 0.5, 0.3333, 0.4636], ["C", 0.6667, 0.6667, 0.4636], ["C", 0.8333, 0.0, 0.4636], ["C", 0.6667, 0.1667, 0.4636], ["C", 0.8333, 0.5, 0.4636], ["C", 0.0, 0.8333, 0.4636], ["C", 0.0, 0.3333, 0.4636], ["Si", 0.1667, 0.6667, 0.4234], ["Si", 0.3333, 0.0, 0.4234], ["Si", 0.1667, 0.1667, 0.4234], ["Si", 0.3333, 0.5, 0.4234], ["Si", 0.5, 0.8333, 0.4234], ["Si", 0.5, 0.3333, 0.4234], ["Si", 0.6667, 0.6667, 0.4234], ["Si", 0.8333, 0.0, 0.4234], ["Si", 0.6667, 0.1667, 0.4234], ["Si", 0.8333, 0.5, 0.4234], ["Si", 0.0, 0.8333, 0.4234], ["Si", 0.0, 0.3333, 0.4234], ["C", 1.0, 0.5, 0.4101], ["C", 0.1667, 0.8333, 0.4101], ["C", 0.0, 0.0, 0.4101], ["C", 0.1667, 0.3333, 0.4101], ["C", 0.3333, 0.6667, 0.4101], ["C", 0.3333, 0.1667, 0.4101], ["C", 0.5, 0.5, 0.4101], ["C", 0.6667, 0.8333, 0.4101], ["C", 0.5, 1.0, 0.4101], ["C", 0.6667, 0.3333, 0.4101], ["C", 0.8333, 0.6667, 0.4101], ["C", 0.8333, 0.1667, 0.4101], ["Si", 1.0, 0.5, 0.3697], ["Si", 0.1667, 0.8333, 0.3697], ["Si", 0.0, 0.0, 0.3697], ["Si", 0.1667, 0.3333, 0.3697], ["Si", 0.3333, 0.6667, 0.3697], ["Si", 0.3333, 0.1667, 0.3697], ["Si", 0.5, 0.5, 0.3697], ["Si", 0.6667, 0.8333, 0.3697], ["Si", 0.5, 1.0, 0.3697], ["Si", 0.6667, 0.3333, 0.3697], ["Si", 0.8333, 0.6667, 0.3697], ["Si", 0.8333, 0.1667, 0.3697], ["C", 0.1667, 0.6667, 0.3562], ["C", 0.3333, 0.0, 0.3562], ["C", 0.1667, 0.1667, 0.3562], ["C", 0.3333, 0.5, 0.3562], ["C", 0.5, 0.8333, 0.3562], ["C", 0.5, 0.3333, 0.3562], ["C", 0.6667, 0.6667, 0.3562], ["C", 0.8333, 0.0, 0.3562], ["C", 0.6667, 0.1667, 0.3562], ["C", 0.8333, 0.5, 0.3562], ["C", 0.0, 0.8333, 0.3562], ["C", 0.0, 0.3333, 0.3562], ["H", 0.1667, 0.6667, 0.3334], ["H", 0.3333, 0.0, 0.3334], ["H", 0.1667, 0.1667, 0.3334], ["H", 0.3333, 0.5, 0.3334], ["H", 0.5, 0.8333, 0.3334], ["H", 0.5, 0.3333, 0.3334], ["H", 0.6667, 0.6667, 0.3334], ["H", 0.8333, 0.0, 0.3334], ["H", 0.6667, 0.1667, 0.3334], ["H", 0.8333, 0.5, 0.3334], ["H", 0.0, 0.8333, 0.3334], ["H", 0.0, 0.3333, 0.3334], ["Si", 0.0027, 0.5017, 0.9994], ["Si", 0.1635, 0.8346, 0.0016], ["Si", 0.9992, 0.0029, 0.001], ["Si", 0.1725, 0.3356, 0.9987], ["Si", 0.3336, 0.6737, 0.9999], ["Si", 0.3335, 0.1686, 0.9999], ["Si", 0.4986, 0.504, 0.0001], ["Si", 0.6656, 0.8345, 0.9995], ["Si", 0.503, 0.0054, 0.9988], ["Si", 0.6693, 0.3406, 0.0009], ["Si", 0.8325, 0.6654, 0.001], ["Si", 0.8344, 0.1704, 0.9991], ["C", 0.1662, 0.6692, 0.0141], ["C", 0.3338, 0.0011, 0.0125], ["C", 0.167, 0.1682, 0.0137], ["C", 0.3341, 0.5053, 0.0129], ["C", 0.5012, 0.8382, 0.013], ["C", 0.5009, 0.3379, 0.0132], ["C", 0.6666, 0.6675, 0.0132], ["C", 0.8319, 0.0028, 0.0128], ["C", 0.668, 0.1717, 0.0131], ["C", 0.8364, 0.5023, 0.0138], ["C", 0.9976, 0.8346, 0.0141], ["C", 0.0033, 0.3348, 0.0121], ["Si", 0.1666, 0.6669, 0.0539], ["Si", 0.3336, 0.9999, 0.0533], ["Si", 0.1665, 0.167, 0.0536], ["Si", 0.3332, 0.5009, 0.0534], ["Si", 0.5001, 0.8344, 0.0533], ["Si", 0.5001, 0.3344, 0.0536], ["Si", 0.6663, 0.6664, 0.0536], ["Si", 0.8328, 0.0007, 0.0533], ["Si", 0.6669, 0.1673, 0.0535], ["Si", 0.8341, 0.5003, 0.0538], ["Si", 0.9993, 0.8333, 0.0541], ["Si", 0.0008, 0.3333, 0.053], ["C", 0.1667, 0.5, 0.067], ["C", 0.3333, 0.8333, 0.067], ["C", 0.1667, 1.0, 0.067], ["C", 0.3333, 0.3333, 0.067], ["C", 0.5, 0.6667, 0.067], ["C", 0.5, 0.1667, 0.067], ["C", 0.6667, 0.5, 0.067], ["C", 0.8333, 0.8333, 0.067], ["C", 0.6667, 1.0, 0.067], ["C", 0.8333, 0.3333, 0.067], ["C", 0.0, 0.6667, 0.067], ["C", 0.0, 0.1667, 0.067], ["Si", 0.1667, 0.5, 0.1074], ["Si", 0.3333, 0.8333, 0.1074], ["Si", 0.1667, 1.0, 0.1074], ["Si", 0.3333, 0.3333, 0.1074], ["Si", 0.5, 0.6667, 0.1074], ["Si", 0.5, 0.1667, 0.1074], ["Si", 0.6667, 0.5, 0.1074], ["Si", 0.8333, 0.8333, 0.1074], ["Si", 0.6667, 1.0, 0.1074], ["Si", 0.8333, 0.3333, 0.1074], ["Si", 0.0, 0.6667, 0.1074], ["Si", 0.0, 0.1667, 0.1074], ["C", 0.1667, 0.6667, 0.1209], ["C", 0.3333, 0.0, 0.1209], ["C", 0.1667, 0.1667, 0.1209], ["C", 0.3333, 0.5, 0.1209], ["C", 0.5, 0.8333, 0.1209], ["C", 0.5, 0.3333, 0.1209], ["C", 0.6667, 0.6667, 0.1209], ["C", 0.8333, 0.0, 0.1209], ["C", 0.6667, 0.1667, 0.1209], ["C", 0.8333, 0.5, 0.1209], ["C", 0.0, 0.8333, 0.1209], ["C", 0.0, 0.3333, 0.1209], ["Si", 0.1667, 0.6667, 0.1611], ["Si", 0.3333, 0.0, 0.1611], ["Si", 0.1667, 0.1667, 0.1611], ["Si", 0.3333, 0.5, 0.1611], ["Si", 0.5, 0.8333, 0.1611], ["Si", 0.5, 0.3333, 0.1611], ["Si", 0.6667, 0.6667, 0.1611], ["Si", 0.8333, 0.0, 0.1611], ["Si", 0.6667, 0.1667, 0.1611], ["Si", 0.8333, 0.5, 0.1611], ["Si", 0.0, 0.8333, 0.1611], ["Si", 0.0, 0.3333, 0.1611], ["C", 1.0, 0.5, 0.1744], ["C", 0.1667, 0.8333, 0.1744], ["C", 0.0, 0.0, 0.1744], ["C", 0.1667, 0.3333, 0.1744], ["C", 0.3333, 0.6667, 0.1744], ["C", 0.3333, 0.1667, 0.1744], ["C", 0.5, 0.5, 0.1744], ["C", 0.6667, 0.8333, 0.1744], ["C", 0.5, 1.0, 0.1744], ["C", 0.6667, 0.3333, 0.1744], ["C", 0.8333, 0.6667, 0.1744], ["C", 0.8333, 0.1667, 0.1744], ["Si", 1.0, 0.5, 0.2148], ["Si", 0.1667, 0.8333, 0.2148], ["Si", 0.0, 0.0, 0.2148], ["Si", 0.1667, 0.3333, 0.2148], ["Si", 0.3333, 0.6667, 0.2148], ["Si", 0.3333, 0.1667, 0.2148], ["Si", 0.5, 0.5, 0.2148], ["Si", 0.6667, 0.8333, 0.2148], ["Si", 0.5, 1.0, 0.2148], ["Si", 0.6667, 0.3333, 0.2148], ["Si", 0.8333, 0.6667, 0.2148], ["Si", 0.8333, 0.1667, 0.2148], ["C", 0.1667, 0.6667, 0.2282], ["C", 0.3333, 0.0, 0.2282], ["C", 0.1667, 0.1667, 0.2282], ["C", 0.3333, 0.5, 0.2282], ["C", 0.5, 0.8333, 0.2282], ["C", 0.5, 0.3333, 0.2282], ["C", 0.6667, 0.6667, 0.2282], ["C", 0.8333, 0.0, 0.2282], ["C", 0.6667, 0.1667, 0.2282], ["C", 0.8333, 0.5, 0.2282], ["C", 0.0, 0.8333, 0.2282], ["C", 0.0, 0.3333, 0.2282], ["H", 0.1667, 0.6667, 0.2511], ["H", 0.3333, 0.0, 0.2511], ["H", 0.1667, 0.1667, 0.2511], ["H", 0.3333, 0.5, 0.2511], ["H", 0.5, 0.8333, 0.2511], ["H", 0.5, 0.3333, 0.2511], ["H", 0.6667, 0.6667, 0.2511], ["H", 0.8333, 0.0, 0.2511], ["H", 0.6667, 0.1667, 0.2511], ["H", 0.8333, 0.5, 0.2511], ["H", 0.0, 0.8333, 0.2511], ["H", 0.0, 0.3333, 0.2511], ["O", 0.9876, 0.4918, 0.8318], ["Ca", 0.095, 0.2122, 0.817], ["O", 0.1992, 0.9662, 0.6705], ["O", 0.4918, 0.2769, 0.8696], ["O", 0.6528, 0.1761, 0.9132], ["Al", 0.5609, 0.6826, 0.9406], ["O", 0.9507, 0.2621, 0.896], ["Al", 0.9823, 0.8332, 0.9508], ["O", 0.6355, 0.6734, 0.6744], ["O", 0.7609, 0.3147, 0.8661], ["Al", 0.0871, 0.5099, 0.7004], ["O", 0.0855, 0.7842, 0.8657], ["O", 0.0183, 0.5151, 0.9648], ["O", 0.6762, 0.2402, 0.6716], ["Al", 0.2032, 0.0361, 0.7379], ["Al", 0.9211, 0.7868, 0.7524], ["Al", 0.4667, 0.3208, 0.7431], ["O", 0.8262, 0.1774, 0.9639], ["O", 0.9582, 0.2488, 0.7848], ["Al", 0.7965, 0.3765, 0.8302], ["O", 0.1731, 0.7155, 0.915], ["O", 0.3839, 0.9339, 0.7858], ["Ca", 0.6501, 0.8466, 0.7574], ["Ca", 0.5442, 0.9452, 0.8333], ["O", 0.3783, 0.1525, 0.7704], ["O", 0.3102, 0.1617, 0.6202], ["Al", 0.1408, 0.6476, 0.8189], ["Ca", 0.4339, 0.1047, 0.6842], ["Al", 0.1634, 0.6707, 0.9507], ["O", 0.6679, 0.8269, 0.6211], ["Al", 0.1764, 0.9864, 0.6349], ["O", 0.1964, 0.3332, 0.9641], ["Ca", 0.4545, 0.9161, 0.9168], ["O", 0.7626, 0.7544, 0.7313], ["Al", 0.3256, 0.3447, 0.6395], ["O", 0.3104, 0.6441, 0.6192], ["O", 0.2517, 0.2513, 0.9138], ["O", 0.6694, 0.3284, 0.6183], ["Ca", 0.4626, 0.3122, 0.8205], ["O", 0.8466, 0.6458, 0.6193], ["O", 0.0808, 0.5425, 0.6635], ["O", 0.1561, 0.7023, 0.7086], ["O", 0.3866, 0.3021, 0.6712], ["O", 0.8247, 0.1761, 0.6204], ["O", 0.5452, 0.445, 0.7718], ["O", 0.3226, 0.424, 0.8165], ["Ca", 0.4859, 0.746, 0.6545], ["Al", 0.7003, 0.5064, 0.9373], ["Al", 0.6775, 0.192, 0.9504], ["O", 0.3403, 0.9792, 0.7289], ["Ca", 0.8325, 0.8262, 0.6503], ["O", 0.5762, 0.246, 0.7292], ["Al", 0.6458, 0.3323, 0.8932], ["O", 0.4068, 0.7588, 0.7412], ["Al", 0.7603, 0.8296, 0.818], ["O", 0.5198, 0.3391, 0.9227], ["O", 0.5238, 0.0304, 0.9638], ["O", 0.1376, 0.8166, 0.9659], ["O", 0.9154, 0.9021, 0.8391], ["O", 0.9561, 0.7115, 0.6671], ["O", 0.0455, 0.8868, 0.7204], ["O", 0.7152, 0.492, 0.6982], ["Al", 0.7252, 0.5603, 0.7843], ["Al", 0.3532, 0.3243, 0.9458], ["O", 0.0938, 0.9514, 0.7689], ["O", 0.652, 0.0721, 0.7589], ["Al", 0.2362, 0.976, 0.7934], ["O", 0.8762, 0.6038, 0.7616], ["O", 0.0207, 0.9869, 0.6205], ["O", 0.3403, 0.1802, 0.966], ["O", 0.0149, 0.5054, 0.6162], ["Al", 0.3697, 0.2014, 0.8986], ["O", 0.3135, 0.0156, 0.9002], ["Al", 0.144, 0.8545, 0.8992], ["O", 0.1774, 0.6098, 0.7823], ["Ca", 0.0263, 0.1782, 0.9315], ["O", 0.1201, 0.8, 0.8109], ["O", 0.4921, 0.5045, 0.9635], ["O", 0.466, 0.6961, 0.7882], ["Ca", 0.9652, 0.4484, 0.7631], ["O", 0.6714, 0.9959, 0.8732], ["O", 0.6774, 0.6434, 0.9216], ["Al", 0.7723, 0.1343, 0.7888], ["O", 0.0066, 0.87, 0.9156], ["O", 0.732, 0.9666, 0.8038], ["O", 0.3238, 0.6873, 0.9651], ["O", 0.1993, 0.446, 0.7153], ["O", 0.1696, 0.3364, 0.6185], ["Al", 0.0059, 0.6399, 0.6386], ["O", 0.2813, 0.2219, 0.7261], ["Al", 0.6564, 0.6119, 0.7079], ["Al", 0.3449, 0.8225, 0.714], ["Ca", 0.3323, 0.4964, 0.7595], ["O", 0.4791, 0.472, 0.6193], ["O", 0.8378, 0.6629, 0.9652], ["O", 0.4746, 0.4814, 0.7208], ["Ca", 0.6907, 0.7875, 0.884], ["O", 0.9128, 0.4, 0.7153], ["O", 0.798, 0.478, 0.9103], ["O", 0.6547, 0.8197, 0.9654], ["Al", 0.6801, 0.1859, 0.636], ["O", 0.7166, 0.4737, 0.8167], ["O", 0.6837, 0.3516, 0.9652], ["Ca", 0.6459, 0.4729, 0.6525], ["O", 0.9931, 0.9885, 0.9662], ["O", 0.2135, 0.0654, 0.824], ["O", 0.2851, 0.4609, 0.6627], ["Al", 0.0868, 0.8097, 0.6921], ["O", 0.6997, 0.2074, 0.8126], ["O", 0.7809, 0.7502, 0.7866], ["O", 0.5966, 0.7169, 0.838], ["O", 0.5012, 0.7427, 0.9126], ["O", 0.1511, 0.8175, 0.6194], ["O", 0.5219, 0.0286, 0.6216], ["Al", 0.7345, 0.3439, 0.7048], ["Al", 0.4174, 0.6141, 0.8228], ["Al", 0.1683, 0.4902, 0.638], ["O", 0.4444, 0.887, 0.6837], ["Al", 0.0707, 0.8846, 0.8383], ["O", 0.3153, 0.6986, 0.8335], ["Al", 0.3157, 0.3848, 0.6977], ["Al", 0.4907, 0.0799, 0.7558], ["Ca", 0.9961, 0.5095, 0.8857], ["Al", 0.7732, 0.1723, 0.8853], ["Al", 0.3493, 0.7588, 0.7765]]}, "definitions": "The barrier for holes is the channel's valence edge less the insulator's, and that for electrons is the insulator's conduction edge less the channel's. By our own rule, the glass's valence edge passes over one filled level for every 20 anions, which in oxides usually puts it 0.2 to 0.7 eV under the highest, and with nitrogen can put it further. Its conduction edge passes over up to as many empty levels that are spread over fewer than ten atoms.", "run_times": ["r²SCAN and HSE06 on the channel's crystal (8 atoms): 8 s on 16 vCPUs (Intel Xeon).", "melt, quench and vibrations of the glass with PET-MAD, 6 runs (120 atoms): 1,281 to 2,503 s each on 4 vCPUs (AMD EPYC, Intel Xeon).", "r²SCAN relaxation of the glass in the DFT code, 6 runs (120 atoms): 113 to 518 s each on 16 vCPUs (AMD EPYC, Intel Xeon).", "levels of the glass in the DFT code, once with HSE06 and twice with dielectric-dependent PBE0, 6 runs (120 atoms): 210 to 281 s each on 16 vCPUs (AMD EPYC).", "melt and quench of the insulator on the channel with PET-MAD, 10 runs (293 atoms): 1,197 to 1,893 s each on 16 vCPUs (AMD EPYC).", "r²SCAN relaxation of the stack in the DFT code, 10 runs (389 atoms): 230 to 676 s each on 16 vCPUs (Intel Xeon)."]}